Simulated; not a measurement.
{"formula": "Co3RuGa4", "space_group": "Pmmm", "property": "Mössbauer parameters", "of": {"nucleus": "99Ru"}, "method": {"name": "r²SCAN", "program": "dft", "known_error": "In our tests its isomer shifts missed 11 measured ones by 0.06 mm/s on average, of a range of 1.9."}, "notes": ["The parameters are for atoms at rest. Velocities are for the γ ray of 89.4 keV. The coupling is eQVzz, for the excited level's tabulated quadrupole moment Q of +231 mb (Stone, IAEA, INDC(NDS)-0833, 2021).", "The hyperfine field rests on the calculated magnetic order, leaves out its orbital and dipolar parts, which can be as large, and isn't given as a value. In our tests on two oxides, with parallel spins, it was 0.9 and 2.9 times the measured one.", "The isomer shift is against Ru metal, from the density at the nucleus by a straight line that is fitted to the measured shifts of 11 sites. Four of those are complex ions, which we calculated in salts of our own choice. We haven't compared this nucleus's calculated couplings with measured ones.", "The gradients are those of the magnetic state, whose order, uneven filling of the orbitals or slight distortion can give a site a gradient or an asymmetry that the structure's symmetry forbids.", "The remaining notes are on the crystal's structure and ground state.", "r²SCAN puts the magnetic metals Cr, Fe and Co too low in energy beside many of their compounds, so one that has been made can seem unstable, most of all where that element is among its competing phases.", "r²SCAN can give a metal moments that are too large, or that the real one lacks, and can choose the wrong order."], "values": {"sites": {"Ru": {"isomer_shift_mm_per_s": -0.55, "quadrupole_coupling_mm_per_s": -0.12, "Vzz_1e21_V_per_m2": -1.49, "asymmetry": 0.46, "Vzz_axis": "along a", "contact_hyperfine_field_T": null}}}, "structure": {"cell": {"a": 2.985, "b": 4.046, "c": 8.093}, "sites": [["Co", "1a", 0, 0, 0], ["Co", "2r", 0, 0.5, 0.2406], ["Ru", "1c", 0, 0, 0.5], ["Ga", "1f", 0.5, 0.5, 0], ["Ga", "1h", 0.5, 0.5, 0.5], ["Ga", "2s", 0.5, 0, 0.2437]], "relaxed_in": "r²SCAN", "starting_structure": "a calculated one from the Alexandria database"}, "ground_state": {"method": "r²SCAN", "program": "dft", "energy_above_hull_meV_per_atom": 28, "magnetic_order": "antiferromagnetic"}, "notes_on_the_results": {"notes": ["At Ru the calculation gives a contact hyperfine field of zero.", "By Löwdin's projections, Ru's d orbitals hold 7.62 electrons, and dxy + dx²−y² − (dxz + dyz)/2 − dz² is +0.05, with z along the axis of Vzz. These counts move charge from anions to cations, so they compare only between sites with like neighbours, and to about 0.03 electron. A positive imbalance makes Vzz more positive, but uneven p orbitals, which aren't counted, often outweigh it."]}, "run_times": {"this_property": ["r²SCAN single point with electric field gradients, 2 runs (16 atoms, spin-polarised): 52 s (432 k-points) and 80 s (936 k-points) on 16 vCPUs (AMD EPYC).", "r²SCAN single point (16 atoms, 432 k-points, spin-polarised): 67 s on 16 vCPUs (AMD EPYC).", "Together these used 53 vCPU-minutes."]}}